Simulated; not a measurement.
{"formula": "C26H18Cl6N2O2", "space_group": "P-1", "property": "effective masses", "method": {"name": "r²SCAN+rVV10 without spin–orbit coupling or phonons, as the bare bands' conductivity masses, averaged over each edge's carriers at 300 K", "program": "The DFT code and BoltzTraP2 26.3.1"}, "notes": ["A carrier's mass is the harmonic mean over directions.", "The distance to the next band is the least at one k-point, among the states within 0.1 eV of the edge.", "A density-of-states mass gives the effective density of states at 300 K, and can lie under the conductivity mass where a band isn't parabolic.", "Values are capped at 50 mₑ. A heavier mass is only rough, and the interpolation's noise can make it far too light.", "Coordinates of k are in the reciprocal axes of the conventional cell.", "The remaining notes are on the crystal's structure and ground state.", "In a crystal of molecules, the gap in r²SCAN+rVV10 was typically 35 to 45% narrower than by G₀W₀ in our tests."], "structure": {"cell": {"a": 5.529, "b": 10.137, "c": 11.918, "alpha": 71.2, "beta": 91.25, "gamma": 82.15}, "sites": [["C", "2i", 0.0135, 0.1579, 0.379], ["C", "2i", 0.0263, 0.5685, 0.6138], ["C", "2i", 0.0501, 0.3741, 0.9756], ["C", "2i", 0.1361, 0.6086, 0.9527], ["C", "2i", 0.1617, 0.382, 0.326], ["C", "2i", 0.1727, 0.7925, 0.5617], ["C", "2i", 0.1813, 0.2436, 0.324], ["C", "2i", 0.1895, 0.4821, 0.9277], ["C", "2i", 0.1904, 0.6559, 0.5572], ["C", "2i", 0.3175, 0.0659, 0.8131], ["C", "2i", 0.3266, 0.4748, 0.264], ["C", "2i", 0.3614, 0.6091, 0.2536], ["C", "2i", 0.3825, 0.4633, 0.8524], ["H", "2i", 0.0274, 0.0519, 0.375], ["H", "2i", 0.0465, 0.4608, 0.6134], ["H", "2i", 0.0867, 0.277, 0.955], ["H", "2i", 0.2411, 0.6931, 0.9154], ["H", "2i", 0.2655, 0.6803, 0.2939], ["H", "2i", 0.3042, 0.8598, 0.52], ["H", "2i", 0.3256, 0.2047, 0.2777], ["H", "2i", 0.3362, 0.6163, 0.5116], ["H", "2i", 0.3637, 0.1506, 0.8436], ["O", "2i", 0.491, 0.4286, 0.1956], ["N", "2i", 0.4553, 0.3531, 0.8202], ["Cl", "2i", 0.0068, 0.0483, 0.8353], ["Cl", "2i", 0.3694, 0.1147, 0.6594], ["Cl", "2i", 0.5063, 0.9061, 0.8951]], "relaxed_in": "r²SCAN+rVV10", "starting_structure": "a measured one from the Crystallography Open Database"}, "values": {"electron_mass_mₑ": 36, "electron_masses_by_direction_mₑ": {"at 19° from [10−1]": 18, "at 9° from the normal to the ac plane": "over 50", "at 23° from [101]": "over 50"}, "electron_density_of_states_mass_mₑ": 14, "effective_density_of_conduction_states_at_300_K_per_cm3": 1.3e+21, "conduction_bottom_at": "near k = (0.23, −0.13, 0.18)", "distance_to_the_next_conduction_band_eV": 0.65, "hole_mass_mₑ": 3.5, "hole_masses_by_direction_mₑ": {"at 2° from a": 1.2, "at 11° from [01−1]": 28, "at 16° from [011]": "over 50"}, "hole_density_of_states_mass_mₑ": 5.4, "effective_density_of_valence_states_at_300_K_per_cm3": 3.2e+20, "valence_top_at": "zone-boundary point k = (0, 0, 0.5)", "distance_to_the_next_valence_band_eV": 0.55}, "ground_state": {"method": "r²SCAN+rVV10", "program": "dft", "energy_above_hull_meV_per_atom": 297, "magnetic_order": "none"}, "notes_on_the_results": {"notes": ["Electrons, whose edge lies at a point near k = (0.23, −0.13, 0.18): 17.7 mₑ at 19° from [10−1], 55 at 9° from the normal to the ac plane and 100 at 23° from [101], with a harmonic mean of 35.6. Their density-of-states mass, with all bands and valleys, is 14.2 mₑ. At the edge's own wavevector, the next band lies 0.85 eV higher. Among the states within 0.1 eV of the edge, that vertical distance falls to about 0.65 eV.", "Holes, whose edge lies at the zone-boundary point k = (0, 0, 0.5): 1.22 mₑ at 2° from a, 28.0 at 11° from [01−1] and 320 at 16° from [011], with a harmonic mean of 3.50. Their density-of-states mass, with all bands and valleys, is 5.43 mₑ. At the edge's own wavevector, the next band lies 0.68 eV lower. Among the states within 0.1 eV of the edge, that vertical distance falls to about 0.55 eV.", "The remaining notes are on the crystal's structure and ground state.", "Its volume ends 6% smaller than in the measured structure from which it began. The calculation leaves out thermal and zero-point expansion."], "on_the_method": {"known_error": "We have no test on crystals of molecules or on bands as narrow as its electrons' and holes', whose masses depend strongly on the functional, and whose real carriers often hop as small polarons."}}, "run_times": {"this_property": ["r²SCAN+rVV10 single point with band energies, 6 runs (54 atoms, 20 k-points): from 18 s (bands at 1 k-point) to 75 s (bands at 320 k-points) on 16 vCPUs, summing to 5.1 min.", "BoltzTraP2, band interpolation and Boltzmann transport (54 atoms, 2 bands, 565 irreducible k-points): 3 s on 4 vCPUs (AMD EPYC).", "Together these used 82 vCPU-minutes."]}}